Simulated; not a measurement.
{"formula": "TlTaOBr2Cl2", "space_group": "C2", "property": "vacancy", "of": {"defect": "Ta vacancy", "ends_as": "another defect, in which one Tl atom has moved into the empty site", "charge": 0}, "method": {"name": "r²SCAN+rVV10 supercell, relaxed in a fixed cell", "program": "dft", "known_error": "In 25 pure metals the vacancy's energy was 0.3 eV from the measured one on average and up to 1.1 eV off, and five vacancies other than O's in compounds with a gap were 0.2 to 1.1 eV too low; no alloy or metallic compound was checked, and of magnetic compounds only two oxides, whose O vacancies were 0.3 and 0.9 eV too high."}, "notes": ["It is in a supercell of 63 atoms that repeats every 11.6 Å.", "In the compound the chemical potential of Ta is at most its element's, and wherever it is lower, the vacancy costs less by as much.", "Only the neutral defect was calculated, though in a crystal with a gap a charged one may cost less.", "The values leave out spin–orbit coupling.", "The remaining notes are on the crystal's structure and ground state.", "The gap of a halide in r²SCAN+rVV10 is typically 25 to 35% too narrow, by our tests."], "caution": "Some of these results are doubtful; see the notes after them.", "values": {"formation_energy_with_its_atom_put_in_its_element_eV": 10.65, "the_same_with_no_atom_moved_eV": 15.62, "element_as": "bcc Ta (space group Im-3m)", "change_of_net_moment_muB": 1.0}, "structure": {"cell": {"a": 12.579, "b": 3.881, "c": 7.606, "beta": 107.85}, "sites": [["Tl", "2a", 0, 0, 0], ["Ta", "2b", 0, 0.4719, 0.5], ["O", "2b", 0, 0.9982, 0.5], ["Br", "4c", 0.1542, 0.5055, 0.8091], ["Cl", "4c", 0.136, 0.5064, 0.3412]], "relaxed_in": "r²SCAN+rVV10", "starting_structure": "a calculated one from the Open Quantum Materials Database"}, "ground_state": {"method": "r²SCAN+rVV10", "program": "dft", "energy_above_hull_meV_per_atom": 0, "magnetic_order": "none"}, "notes_on_the_results": {"notes": ["Relaxing moves the nearest atoms: 2 O by 0.07 to 0.17 Å outwards. One Tl atom has left its own site and ends in the empty one. The distances that shorten by 0.4 Å or more, to under 3.6 Å, are 1 O–Tl from 5.43 to 2.08 Å, 1 O–Tl from 3.80 to 2.08 Å, 2 Br–Tl from 3.36 to 2.72 Å, 1 Br–Tl from 6.18 to 2.76 Å, 2 Cl–Tl from 3.27 to 2.62 Å, 2 Br–Tl from 3.38 to 2.89 Å and 7 more, which may include new bonds. Further out, 2 Tl and 1 Br move by 1.2 to 4.2 Å.", "The crystal's gap in r²SCAN+rVV10 is 2.14 eV, and the vacancy leaves 1.0 empty states in it, about 0.3 eV above the valence band, and 2.0 empty states in it, about 1.1 eV above the valence band.", "Many real oxides, nitrides and halides trap a hole on one or two anions beside a cation's vacancy, and a functional without exact exchange tends to spread it. So such a vacancy's empty levels may lie much deeper in the gap, and nothing here shows that it is a shallow acceptor.", "One Tl lies 7.4 Å away, about as far as the supercell reaches, yet its bond to one Cl, which is 6.8 Å from the defect, goes from 3.29 to 3.45 Å. So the distortion may be that of the defect and its copies together, and a lone one's may differ. Those distances are from the nearer of the moved atom's old and new sites. A learned potential (PET-OMat) gave DFT its first guess. It also pushed the atoms around this vacancy to look for other minima, and the lowest that it reached in that way led DFT to a higher form. Seven further starting structures for DFT had a new bond or two between the vacancy's anions, or one anion moved into the empty site. Those gave no clearly lower form. The potential also relaxed nearby atoms of other elements into the empty site. Only its lowest result was a further starting structure for DFT, with one Tl moved in from 4.2 Å away. That led to the lowest form. No run began with a new bond between the anions around the site that the Tl left, which might lower the form with the moved Tl. A form with the site still empty could persist behind a barrier, which wasn't calculated. Such a search can miss a still lower form. Also relaxed: the same site from a starting structure with bonded anions, 0.84 eV higher (its largest move is Br's 2.89 Å and its shortest new contact is Cl–O at 1.63 Å); the same site from the undistorted crystal, 0.98 eV higher (its largest move is Tl's 2.64 Å and its shortest new contact is O–Tl at 2.07 Å); the same site from a starting structure with an anion in the empty site, 1.44 eV higher (its largest move is Cl's 2.48 Å and its shortest new contact is Cl–O at 1.56 Å); the same site from a pushed guess, 1.50 eV higher; the same site from a starting structure with bonded anions, 1.58 eV higher; the same site from a starting structure with bonded anions, 1.76 eV higher; the same site from a starting structure with bonded anions, 3.39 eV higher. Part of that comparison is only on the relaxation's coarser k-points."]}, "run_times": {"this_property": ["The learned potential PET-OMat, relaxations of a supercell with a vacancy (62 atoms, 1 defect position): 1.8 min on 16 vCPUs (AMD EPYC).", "r²SCAN+rVV10 relaxation in a fixed cell, 17 runs (62 atoms, 6 k-points): from 56 s (spin-polarised, 10 steps) to 5.6 min (spin-polarised, 14 steps) on 16 vCPUs, summing to 46 min.", "r²SCAN+rVV10 single point, 21 runs (62 atoms, spin-polarised): from 27 s to 2.0 min (both of those: 6 k-points) on 16 vCPUs, summing to 22 min.", "r²SCAN+rVV10 single point, 2 runs (7 atoms): 14 s (54 k-points) and 26 s (135 k-points) on 4 vCPUs (Intel Xeon).", "r²SCAN+rVV10 relaxation in a fixed cell, 3 runs (6 k-points): from 46 s (63 atoms, 8 steps) to 2.1 min (62 atoms, 11 steps) on 16 vCPUs (Intel Xeon), summing to 4.5 min.", "r²SCAN+rVV10 single point, 4 runs (62 atoms, 6 k-points, spin-polarised): 2.9 to 7.7 min each on 4 vCPUs (Intel Xeon), summing to 23 min.", "r²SCAN+rVV10 single point (62 atoms, 15 k-points, spin-polarised): 96 s on 16 vCPUs (Intel Xeon).", "Together these used 22 vCPU-hours.", "Its runs, timed or not, include those on the perfect crystal, but not any shared ones behind its element's energy.", "Besides those, the learned potential PET-OMat, relaxations with an atom of another element moved into the empty site: 10 min on 16 vCPUs (AMD EPYC), for 64 vacancies at once."]}}